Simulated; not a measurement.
{"formula": "LiBC2O4F2·2H2O", "space_group": "P2_1/c", "property": "phonon spectrum", "method": {"name": "harmonic phonons by finite displacements in r²SCAN+rVV10", "program": "The DFT code for the forces and phonopy 4.13 for the interpolation, with our own scripts for the force constants and sums", "known_error": "In our tests of r²SCAN on insulators without moments, the highest optical frequency at Γ, without any longitudinal shift, was typically 1.3% from the measured one (91 crystals) and the entropy at 298 K 1.2% (62), with nine in ten within about 6 and 4%, but one soft polar mode was 30% too low."}, "notes": ["The force constants are from frozen waves at 8 distinct wavevectors, on a superlattice that is at least 10 Å across.", "The LO–TO splitting is from Born charges and ε∞ found by perturbation theory with r²SCAN.", "The optical frequencies at Γ are without the shift of the longitudinal modes.", "The sums over the modes are given whether or not the crystal survives to each temperature, and leave out anharmonicity and thermal expansion.", "An instability between the calculated wavevectors could be missed, as could a weak one to a uniform strain.", "The Debye temperature is that of a Debye spectrum with the same mean frequency, and can lie far from the usual one, which rests on the sound waves.", "The dispersion's lines are in the reciprocal axes of the conventional cell, and run from Γ up to the wave that doubles the primitive cell. A point with * is interpolated, which is least sure for the lowest branches, and can make a real mode imaginary. At ζ = 0 the longitudinal modes have their shift for that direction. Only the lowest and the highest modes are listed, and … stands for the rest.", "Wavevectors q are in the reciprocal axes of the conventional cell.", "The remaining notes are on the crystal's structure and ground state.", "The gap in r²SCAN+rVV10 is typically 20 to 30% too narrow, by our tests."], "caution": "Some of these results are doubtful; see the notes after them.", "structure": {"cell": {"a": 9.473, "b": 12.531, "c": 5.291, "beta": 106.06}, "sites": [["Li", "4e", 0.2028, 0.2488, 0.472], ["H", "4e", 0.0993, 0.0932, 0.184], ["H", "4e", 0.2649, 0.0725, 0.2174], ["H", "4e", 0.3396, 0.0951, 0.7714], ["H", "4e", 0.4406, 0.1945, 0.8485], ["B", "4e", 0.3326, 0.6181, 0.9694], ["C", "4e", 0.0904, 0.6576, 0.9351], ["C", "4e", 0.1475, 0.5778, 0.1614], ["O", "4e", 0.0335, 0.1923, 0.6344], ["O", "4e", 0.079, 0.5434, 0.3055], ["O", "4e", 0.1969, 0.679, 0.8303], ["O", "4e", 0.1944, 0.1285, 0.2152], ["O", "4e", 0.2828, 0.5522, 0.1671], ["O", "4e", 0.3392, 0.1719, 0.7933], ["F", "4e", 0.3772, 0.5537, 0.7948], ["F", "4e", 0.4424, 0.686, 0.0995]], "relaxed_in": "r²SCAN+rVV10", "starting_structure": "a calculated one from the Materials Project"}, "values": {"has_imaginary_modes": null, "highest_frequency_cm-1": 3787, "optical_frequencies_at_gamma_cm-1": [29, 50, 54, 55, 60, 67, 68, 73, 78, 84, 85, 87, 87, 93, 95, 96, 100, 106, 106, 110, 112, 116, 121, 130, 130, 140, 141, 144, 151, 159, 164, 167, 167, 169, 173, 179, 180, 200, 202, 221, 225, 225, 230, 232, 232, 232, 233, 246, 248, 254, 254, 263, 264, 282, 286, 289, 290, 329, 330, 334, 336, 337, 339, 353, 355, 357, 364, 368, 369, 371, 373, 375, 382, 382, 384, 390, 392, 392, 392, 433, 434, 447, 448, 449, 452, 458, 459, 463, 464, 491, 492, 496, 506, 517, 518, 518, 518, 548, 552, 569, 585, 591, 593, 599, 606, 611, 611, 616, 617, 626, 627, 628, 629, 671, 671, 675, 676, 679, 680, 682, 684, 705, 706, 710, 713, 718, 720, 720, 721, 827, 829, 829, 831, 935, 936, 936, 941, 945, 947, 947, 950, 1056, 1074, 1088, 1113, 1161, 1169, 1174, 1189, 1258, 1263, 1268, 1268, 1350, 1354, 1359, 1365, 1618, 1622, 1624, 1634, 1654, 1659, 1663, 1669, 1776, 1779, 1779, 1779, 1796, 1798, 1828, 1831, 3544, 3545, 3545, 3550, 3669, 3671, 3676, 3679, 3728, 3730, 3732, 3734, 3765, 3771, 3771, 3779], "highest_longitudinal_frequency_at_gamma_cm-1": 3787, "frequencies_at_zone_boundary_cm-1": {"q = (0, 1/2, 0)": [22, 22, 34, 34, 49, 49, 63, 63, 65, 65, 68, 68, 85, 85, 90, 90, 91, 91, 94, 94, 105, 105, 110, 110, 123, 123, 129, 129, 139, 139, 148, 148, 160, 160, 169, 169, 177, 177, 179, 179, 201, 201, 223, 223, 230, 230, 230, 230, 234, 234, 248, 248, 253, 253, 263, 263, 285, 285, 289, 289, 330, 330, 335, 335, 337, 337, 355, 355, 361, 361, 368, 368, 372, 372, 381, 381, 382, 382, 391, 391, 392, 392, 434, 434, 447, 447, 452, 452, 459, 459, 468, 468, 493, 493, 507, 507, 517, 517, 519, 519, 551, 551, 583, 583, 592, 592, 606, 606, 613, 613, 617, 617, 627, 627, 629, 629, 671, 671, 676, 676, 679, 679, 684, 684, 706, 706, 712, 712, 719, 719, 721, 721, 828, 828, 831, 831, 936, 936, 941, 941, 947, 947, 951, 951, 1062, 1062, 1104, 1104, 1170, 1170, 1186, 1186, 1266, 1266, 1269, 1269, 1352, 1352, 1362, 1362, 1620, 1620, 1632, 1632, 1656, 1656, 1669, 1669, 1778, 1778, 1780, 1780, 1798, 1798, 1829, 1829, 3545, 3545, 3549, 3549, 3672, 3672, 3678, 3678, 3730, 3730, 3734, 3734, 3770, 3770, 3777, 3777], "q = (1/2, 0, 0)": [22, 37, 45, 48, 48, 53, 55, 62, 64, 65, 71, 71, 80, 83, 83, 86, 93, 97, 98, 100, 101, 105, 111, 111, 119, 122, 129, 130, 136, 141, 146, 151, 158, 164, 169, 169, 173, 174, 176, 185, 200, 202, 221, 223, 226, 228, 233, 234, 236, 238, 243, 248, 253, 255, 262, 263, 282, 285, 288, 289, 330, 331, 334, 334, 338, 342, 353, 355, 355, 363, 371, 371, 371, 376, 382, 382, 385, 385, 390, 392, 395, 395, 432, 434, 447, 448, 450, 450, 459, 459, 461, 464, 493, 494, 494, 500, 515, 518, 518, 521, 548, 553, 570, 572, 598, 600, 609, 610, 613, 613, 617, 626, 628, 631, 632, 632, 671, 672, 675, 676, 679, 681, 683, 684, 706, 706, 712, 712, 719, 720, 721, 721, 827, 829, 829, 831, 934, 936, 937, 941, 946, 946, 948, 948, 1069, 1070, 1119, 1125, 1163, 1165, 1174, 1206, 1258, 1262, 1268, 1271, 1355, 1358, 1369, 1374, 1623, 1624, 1624, 1634, 1656, 1659, 1662, 1664, 1777, 1779, 1779, 1782, 1797, 1801, 1833, 1857, 3544, 3546, 3547, 3560, 3668, 3671, 3677, 3678, 3728, 3731, 3733, 3738, 3766, 3770, 3772, 3787], "q = (1/2, 1/2, 0)": [28, 28, 37, 37, 46, 46, 59, 59, 66, 66, 73, 73, 81, 81, 89, 89, 94, 94, 100, 100, 103, 103, 113, 113, 124, 124, 128, 128, 138, 138, 150, 150, 163, 163, 169, 169, 172, 172, 180, 180, 201, 201, 223, 223, 227, 227, 233, 233, 235, 235, 246, 246, 253, 253, 262, 262, 284, 284, 288, 288, 331, 331, 334, 334, 339, 339, 354, 354, 359, 359, 370, 370, 374, 374, 382, 382, 385, 385, 391, 391, 395, 395, 433, 433, 449, 449, 450, 450, 460, 460, 462, 462, 491, 491, 500, 500, 517, 517, 519, 519, 550, 550, 570, 570, 599, 599, 610, 610, 613, 613, 622, 622, 629, 629, 634, 634, 671, 671, 676, 676, 680, 680, 684, 684, 706, 706, 712, 712, 720, 720, 721, 721, 828, 828, 830, 830, 934, 934, 939, 939, 946, 946, 948, 948, 1072, 1072, 1112, 1112, 1164, 1164, 1190, 1190, 1260, 1260, 1270, 1270, 1358, 1358, 1368, 1368, 1621, 1621, 1630, 1630, 1658, 1658, 1664, 1664, 1778, 1778, 1780, 1780, 1800, 1800, 1842, 1842, 3545, 3545, 3554, 3554, 3671, 3671, 3677, 3677, 3730, 3730, 3734, 3734, 3768, 3768, 3779, 3779], "q = (0, 1/2, 1/2)": [48, 48, 55, 55, 60, 60, 62, 62, 73, 73, 80, 80, 81, 81, 89, 89, 93, 93, 101, 101, 115, 115, 118, 118, 125, 125, 140, 140, 146, 146, 147, 147, 159, 159, 159, 159, 179, 179, 179, 179, 183, 183, 188, 188, 225, 225, 230, 230, 242, 242, 244, 244, 266, 266, 266, 266, 301, 301, 302, 302, 331, 331, 333, 333, 350, 350, 353, 353, 355, 355, 357, 357, 373, 373, 374, 374, 384, 384, 386, 386, 441, 441, 442, 442, 457, 457, 460, 460, 468, 468, 468, 468, 511, 511, 515, 515, 522, 522, 526, 526, 577, 577, 582, 582, 603, 603, 610, 610, 612, 612, 619, 619, 628, 628, 629, 629, 657, 657, 664, 664, 682, 682, 686, 686, 691, 691, 717, 717, 719, 719, 721, 721, 828, 828, 829, 829, 937, 937, 942, 942, 948, 948, 953, 953, 1077, 1077, 1101, 1101, 1171, 1171, 1179, 1179, 1262, 1262, 1267, 1267, 1357, 1357, 1363, 1363, 1623, 1623, 1626, 1626, 1653, 1653, 1655, 1655, 1773, 1773, 1784, 1784, 1814, 1814, 1816, 1816, 3544, 3544, 3545, 3545, 3672, 3672, 3672, 3672, 3729, 3729, 3730, 3730, 3769, 3769, 3770, 3770], "q = (1/2, 0, 1/2)": [50, 50, 54, 54, 59, 59, 67, 67, 68, 68, 76, 76, 77, 77, 86, 86, 94, 94, 107, 107, 113, 113, 120, 120, 126, 126, 140, 140, 146, 146, 151, 151, 155, 155, 159, 159, 177, 177, 182, 182, 183, 183, 191, 191, 225, 225, 230, 230, 241, 241, 244, 244, 262, 262, 269, 269, 300, 300, 304, 304, 331, 331, 333, 333, 349, 349, 351, 351, 355, 355, 359, 359, 373, 373, 375, 375, 384, 384, 386, 386, 441, 441, 443, 443, 455, 455, 459, 459, 467, 467, 471, 471, 511, 511, 515, 515, 520, 520, 524, 524, 574, 574, 585, 585, 600, 600, 612, 612, 614, 614, 616, 616, 629, 629, 631, 631, 654, 654, 668, 668, 682, 682, 686, 686, 693, 693, 708, 708, 720, 720, 721, 721, 828, 828, 829, 829, 938, 938, 942, 942, 948, 948, 951, 951, 1088, 1088, 1098, 1098, 1170, 1170, 1178, 1178, 1262, 1262, 1266, 1266, 1359, 1359, 1363, 1363, 1623, 1623, 1626, 1626, 1652, 1652, 1655, 1655, 1773, 1773, 1785, 1785, 1814, 1814, 1818, 1818, 3544, 3544, 3546, 3546, 3671, 3671, 3673, 3673, 3728, 3728, 3730, 3730, 3768, 3768, 3771, 3771], "q = (1/2, 1/2, 1/2)": [51, 51, 55, 55, 56, 56, 65, 65, 73, 73, 75, 75, 80, 80, 87, 87, 95, 95, 102, 102, 114, 114, 116, 116, 131, 131, 141, 141, 145, 145, 149, 149, 156, 156, 157, 157, 178, 178, 180, 180, 186, 186, 188, 188, 224, 224, 231, 231, 241, 241, 243, 243, 265, 265, 266, 266, 302, 302, 302, 302, 331, 331, 333, 333, 350, 350, 350, 350, 356, 356, 358, 358, 373, 373, 374, 374, 384, 384, 386, 386, 440, 440, 443, 443, 456, 456, 459, 459, 469, 469, 469, 469, 512, 512, 513, 513, 523, 523, 523, 523, 575, 575, 582, 582, 604, 604, 611, 611, 614, 614, 616, 616, 630, 630, 630, 630, 653, 653, 669, 669, 681, 681, 686, 686, 692, 692, 709, 709, 720, 720, 721, 721, 828, 828, 829, 829, 938, 938, 942, 942, 948, 948, 951, 951, 1089, 1089, 1097, 1097, 1172, 1172, 1177, 1177, 1262, 1262, 1266, 1266, 1360, 1360, 1362, 1362, 1623, 1623, 1626, 1626, 1652, 1652, 1655, 1655, 1774, 1774, 1785, 1785, 1814, 1814, 1818, 1818, 3545, 3545, 3546, 3546, 3671, 3671, 3672, 3672, 3728, 3728, 3730, 3730, 3769, 3769, 3770, 3770], "q = (0, 0, 1/2)": [54, 54, 59, 59, 62, 62, 63, 63, 70, 70, 74, 74, 79, 79, 87, 87, 95, 95, 101, 101, 110, 110, 120, 120, 127, 127, 140, 140, 144, 144, 149, 149, 157, 157, 161, 161, 177, 177, 182, 182, 183, 183, 186, 186, 225, 225, 230, 230, 242, 242, 244, 244, 263, 263, 269, 269, 301, 301, 302, 302, 331, 331, 333, 333, 350, 350, 353, 353, 354, 354, 357, 357, 372, 372, 375, 375, 384, 384, 386, 386, 440, 440, 445, 445, 454, 454, 462, 462, 468, 468, 469, 469, 510, 510, 515, 515, 522, 522, 526, 526, 576, 576, 583, 583, 603, 603, 609, 609, 612, 612, 620, 620, 628, 628, 629, 629, 657, 657, 665, 665, 682, 682, 686, 686, 691, 691, 716, 716, 719, 719, 721, 721, 828, 828, 829, 829, 937, 937, 942, 942, 948, 948, 953, 953, 1077, 1077, 1101, 1101, 1170, 1170, 1180, 1180, 1262, 1262, 1267, 1267, 1357, 1357, 1364, 1364, 1623, 1623, 1626, 1626, 1653, 1653, 1655, 1655, 1772, 1772, 1784, 1784, 1813, 1813, 1817, 1817, 3544, 3544, 3545, 3545, 3671, 3671, 3672, 3672, 3729, 3729, 3730, 3730, 3768, 3768, 3771, 3771]}, "dispersion_cm-1": {"(ζ, 0, 0)": {"ζ = 0": [0, 0, 0, 29, 50, 54, 55, 60, 67, 68, 73, 78, 84, 85, 87, 87, 93, "…", 3740, 3765, 3771, 3771, 3787], "ζ = 1/4*": [14, 24, 34, 39, 48, 49, 59, 61, 67, 68, 71, 78, 78, 83, 85, "…", 3739, 3766, 3770, 3771, 3787], "ζ = 1/2": [23, 37, 45, 48, 48, 53, 55, 62, 64, 65, 71, 71, 80, 83, 83, "…", 3738, 3766, 3770, 3772, 3787]}, "(0, ζ, 0)": {"ζ = 0": [0, 0, 0, 29, 50, 54, 55, 60, 67, 70, 73, 78, 84, 85, 87, 87, 93, "…", 3734, 3771, 3771, 3775, 3779], "ζ = 1/4*": [12, 19, 27, 28, 46, 53, 57, 62, 66, 69, 71, 77, 84, 85, 88, "…", 3734, 3770, 3771, 3776, 3778], "ζ = 1/2": [22, 22, 34, 34, 49, 49, 63, 63, 65, 65, 68, 68, 85, 85, 90, 90, 91, 91, 95, 95, 105, 105, 110, 110, 123, 123, 129, 129, 139, 139, "…", 3678, 3678, 3730, 3730, 3734, 3734, 3770, 3770, 3777, 3777]}, "(0, 0, ζ)": {"ζ = 0": [0, 0, 0, 29, 50, 54, 55, 64, 67, 68, 73, 79, 84, 85, 87, 87, 94, "…", 3734, 3765, 3771, 3771, 3780], "ζ = 1/4*": [28, 42, 42, 50, 52, 57, 63, 68, 71, 72, 74, 79, 80, 83, 87, "…", 3732, 3766, 3770, 3770, 3776], "ζ = 1/2": [54, 54, 59, 59, 62, 62, 63, 63, 71, 71, 74, 74, 79, 79, 87, 87, 95, 95, 101, 101, 110, 110, 120, 120, 127, 127, 140, 140, 144, 144, "…", 3672, 3672, 3729, 3729, 3730, 3730, 3768, 3768, 3771, 3771]}}, "density_of_states": {"bin_width_cm-1": 200, "percent_of_modes": [22, 20, 13, 14, 6, 4, 4, 0, 6, 2, 0, 0, 0, 0, 0, 0, 0, 2, 6]}, "mean_frequency_cm-1": 852, "mean_frequency_by_element_cm-1": {"Li": 360, "H": 1691, "B": 884, "C": 970, "O": 498, "F": 346}, "debye_temperature_of_the_mean_frequency_K": 1634, "widest_gap_cm-1": 1683, "branch_groups": [{"branches": 60, "range_cm-1": [0, 315], "kinetic_energy_percent": {"O": 60, "F": 19}}, {"branches": 56, "range_cm-1": [327, 644], "kinetic_energy_percent": {"O": 32, "H": 26, "F": 19, "Li": 12}}, {"branches": 16, "range_cm-1": [653, 724], "kinetic_energy_percent": {"H": 46, "O": 31}}, {"branches": 4, "range_cm-1": [827, 831], "kinetic_energy_percent": {"C": 88, "O": 12}}, {"branches": 8, "range_cm-1": [934, 965], "kinetic_energy_percent": {"O": 68, "B": 17, "C": 11}}, {"branches": 4, "range_cm-1": [1056, 1149], "kinetic_energy_percent": {"B": 76, "F": 17}}, {"branches": 4, "range_cm-1": [1161, 1212], "kinetic_energy_percent": {"B": 76, "F": 21}}, {"branches": 4, "range_cm-1": [1258, 1278], "kinetic_energy_percent": {"C": 50, "O": 42}}, {"branches": 4, "range_cm-1": [1350, 1383], "kinetic_energy_percent": {"C": 67, "O": 32}}, {"branches": 4, "range_cm-1": [1618, 1634], "kinetic_energy_percent": {"H": 92}}, {"branches": 4, "range_cm-1": [1651, 1670], "kinetic_energy_percent": {"H": 92}}, {"branches": 4, "range_cm-1": [1771, 1789], "kinetic_energy_percent": {"C": 67, "O": 31}}, {"branches": 4, "range_cm-1": [1796, 1861], "kinetic_energy_percent": {"C": 66, "O": 32}}, {"branches": 4, "range_cm-1": [3544, 3563], "kinetic_energy_percent": {"H": 95}}, {"branches": 4, "range_cm-1": [3668, 3679], "kinetic_energy_percent": {"H": 96}}, {"branches": 4, "range_cm-1": [3728, 3740], "kinetic_energy_percent": {"H": 94}}, {"branches": 4, "range_cm-1": [3765, 3787], "kinetic_energy_percent": {"H": 93}}], "zero_point_energy_meV_per_atom": 158.4, "vibrational_free_energy_meV_per_atom": {"50 K": 158, "100 K": 157, "200 K": 149, "298 K": 136, "600 K": 71, "1000 K": -60}, "vibrational_entropy_J_per_K_mol_atoms": {"50 K": 1.6, "100 K": 4.5, "200 K": 10.0, "298 K": 14.9, "600 K": 26.2, "1000 K": 36.4}, "isochoric_heat_capacity_J_per_K_mol_atoms": {"50 K": 2.7, "100 K": 5.8, "200 K": 10.5, "298 K": 13.7, "600 K": 18.6, "1000 K": 21.2}, "isochoric_specific_heat_at_298_K_J_per_g_K": 1.22, "mean_on_site_force_constant_N_per_m": {"Li": 61, "H": 287, "B": 580, "C": 905, "O": 523, "F": 235}, "rms_displacement_along_one_axis_at_298_K_Å": null, "rms_displacement_along_one_axis_at_0_K_Å": null, "rms_displacement_by_axis_at_298_K_Å": null}, "ground_state": {"method": "r²SCAN+rVV10", "program": "dft", "energy_above_hull_meV_per_atom": 56, "magnetic_order": "none"}, "notes_on_the_results": {"notes": ["The zone's boundary is listed only where a wave doubles the cell. The softest mode there has 50% of its kinetic energy on O, 25% on F and 12% on C. F moves furthest.", "A mode at Γ or on the zone's boundary is too soft, beside the calculation's noise, to be sure of its frequency or that it's real, so the displacements are unsettled and may be far off, and the sums at 50 to 200 K are less sure than the rest."]}, "run_times": {"this_property": ["r²SCAN+rVV10 single point, 437 runs: from 8 s (64 atoms, 24 k-points) to 89 s (128 atoms, 12 k-points) on 16 vCPUs, summing to 4.2 h.", "r²SCAN DFPT permittivity and Born charges with their ground state (64 atoms, 16 k-points, further k-points of its own for the field's response): 1.7 min on 16 vCPUs (Intel Xeon).", "phonopy, phonon spectrum and thermal properties from given force constants (64 atoms): 28 s on 4 vCPUs (AMD EPYC).", "phonopy, phonon density of states from given force constants (64 atoms): 8 s on 4 vCPUs (AMD EPYC).", "phonopy, phonon dispersion from given force constants (64 atoms): 4 s on 4 vCPUs (AMD EPYC).", "Together these used 67 vCPU-hours."]}}